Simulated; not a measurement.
{"formula": "CsNaGa2H8", "space_group": "R-3", "property": "electric field gradients and quadrupole couplings", "method": {"name": "r²SCAN", "program": "dft", "known_error": "In our tests on 74 crystals, 83 quadrupole couplings of various elements lay typically 10% from the measured ones, and within 25% four times in five, though small ones can be far off."}, "notes": ["The gradients are for atoms at rest. Vzz is the tensor's principal value of largest size. A coupling is the size of eQVzz/h, for the isotope's tabulated quadrupole moment Q (Stone, IAEA, INDC(NDS)-0833, 2021). A site's number counts its element's sites in the structure's order.", "Our tests had no ²H.", "The remaining notes are on the crystal's structure and ground state.", "The gap in r²SCAN is typically 20 to 30% too narrow, by our tests."], "values": {"sites": {"Cs": {"Vzz_1e21_V_per_m2": 2.7, "asymmetry": 0.0, "isotope": "133Cs", "quadrupole_coupling_size_MHz": 0.224, "highest_NQR_line_MHz": 0.048}, "Na": {"Vzz_1e21_V_per_m2": 0.0}, "Ga": {"Vzz_1e21_V_per_m2": 0.9, "asymmetry": 0.0, "Vzz_axis": "along c (towards a neighbouring H)", "isotope": "69Ga", "quadrupole_coupling_size_MHz": 3.7, "highest_NQR_line_MHz": 1.85}, "H1": {"Vzz_1e21_V_per_m2": 0.94, "asymmetry": 0.0, "isotope": "2H", "quadrupole_coupling_size_MHz": 0.065, "highest_NQR_line_MHz": 0.049}, "H2": {"Vzz_1e21_V_per_m2": 1.06, "asymmetry": 0.1, "isotope": "2H", "quadrupole_coupling_size_MHz": 0.073, "highest_NQR_line_MHz": 0.057}}}, "structure": {"cell": {"a": 5.307, "c": 24.59}, "sites": [["Cs", "3a", 0, 0, 0], ["Na", "3b", 0, 0, 0.5], ["Ga", "6c", 0, 0, 0.2417], ["H", "6c", 0, 0, 0.3066], ["H", "18f", 0.0114, 0.2898, 0.2224]], "relaxed_in": "r²SCAN", "starting_structure": "a calculated one, made by putting other elements into a structure from the Materials Project or the Crystallography Open Database and relaxing it with the learned potential PET-OMat"}, "ground_state": {"method": "r²SCAN", "program": "dft", "energy_above_hull_meV_per_atom": 5, "magnetic_order": "none"}, "notes_on_the_results": {"notes": ["By Löwdin's projections, Ga's p orbital along the axis of Vzz holds 0.68 electrons, and the two across it 0.71 each on average. These counts move charge from anions to cations, so they compare only between sites with like neighbours, and to about 0.03 electron. In our tests an imbalance of under 0.2 electron followed the gradient poorly.", "At Na, Vzz is under 0.005 in size, and is counted as zero."]}, "run_times": {"this_property": ["r²SCAN single point with electric field gradients (12 atoms, 196 k-points): 9 s on 4 vCPUs (Intel Xeon).", "r²SCAN single point (12 atoms, 196 k-points): 16 s on 4 vCPUs (Intel Xeon).", "Together these used 1.7 vCPU-minutes."]}}